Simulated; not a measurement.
{"formula": "C8H12N2O4", "space_group": "P-1", "property": "refractive index and optical absorption", "method": {"name": "r²SCAN+rVV10 by independent particles, moved to HSE06's gap, without excitons, local fields, phonons or spin–orbit coupling", "program": "dft", "known_error": "In our tests on three crystals of molecules or rare-gas atoms the refractive index was 6 to 9% too high, partly because their relaxed cells are denser than the measured ones."}, "notes": ["Local fields, which are strong in a molecule or a molecular ion, would lower the index most along its bonds, and can halve the birefringence, though they hardly changed a carbonate's.", "The onsets rest on HSE06's gap, which is too narrow in such crystals, and leave out excitons, which lower a real edge and so take back much of that error, or reverse it. In our two tests, that gap lay 0.3 and 0.4 eV above the measured edge of absorption.", "Coordinates of k are in the reciprocal axes of the conventional cell.", "The remaining notes are on the crystal's structure and ground state.", "In a crystal of molecules, the gap in r²SCAN+rVV10 was typically 35 to 45% narrower than by G₀W₀ in our tests."], "values": {"refractive_index_at_long_wavelengths": 1.62, "electronic_permittivity": 2.63, "refractive_index_at_589_nm": 1.64, "refractive_index_at_589_nm_by_polarisation": {"at 45° from a": 1.6, "at 41° from b": 1.63, "another way at 45° from a": 1.7}, "birefringence_at_long_wavelengths": 0.098, "birefringence_at_589_nm": 0.101, "abbe_number": 40, "onset_of_direct_absorption_at_1_per_μm_eV": 4.84, "onset_above_band_gap_eV": 0.16, "onset_of_direct_absorption_at_10_per_μm_eV": 5.59, "direct_absorption_at_589_nm_per_μm": 0, "efficiency_of_an_ideal_solar_cell_0.5_μm_thick_by_direct_absorption_percent": 0.0}, "structure": {"cell": {"a": 5.349, "b": 7.888, "c": 11.682, "alpha": 68.74, "beta": 87.71, "gamma": 90.5}, "sites": [["C", "2i", -0.008, 0.0478, 0.3783], ["C", "2i", 0.0148, 0.1653, 0.0073], ["C", "2i", 0.1572, 0.4064, 0.6516], ["C", "2i", 0.1878, 0.8956, 0.5552], ["C", "2i", 0.2007, 0.1043, 0.9465], ["C", "2i", 0.2998, 0.4593, 0.1933], ["C", "2i", 0.3453, 0.3122, 0.5991], ["C", "2i", 0.495, 0.6317, 0.851], ["H", "2i", -0.0134, 0.087, 0.2794], ["H", "2i", -0.0034, 0.3133, 0.6904], ["H", "2i", 0.0256, 0.2991, 0.0128], ["H", "2i", 0.0892, 0.5258, 0.5797], ["H", "2i", 0.1192, 0.4304, 0.1634], ["H", "2i", 0.2316, 0.4426, 0.7254], ["H", "2i", 0.2917, 0.4073, 0.2939], ["H", "2i", 0.3421, 0.8113, 0.5982], ["H", "2i", 0.363, 0.1892, 0.9024], ["H", "2i", 0.336, 0.6053, 0.1602], ["H", "2i", 0.4074, 0.8571, 0.869], ["H", "2i", 0.3863, 0.8553, 0.3607], ["O", "2i", 0.2934, 0.5586, 0.8962], ["O", "2i", 0.3536, 0.3236, 0.492], ["O", "2i", 0.4505, 0.1958, 0.1669], ["O", "2i", 0.4974, 0.2079, 0.6814], ["N", "2i", 0.1857, 0.9397, 0.9392], ["N", "2i", 0.1788, 0.9434, 0.4337]], "relaxed_in": "r²SCAN+rVV10", "starting_structure": "a measured one from the Crystallography Open Database"}, "ground_state": {"method": "r²SCAN+rVV10", "program": "dft", "energy_above_hull_meV_per_atom": 180, "magnetic_order": "none"}, "notes_on_the_results": {"notes": ["Every transition is moved up by 1.35 eV, which makes the least direct gap 4.70 eV, as in HSE06. That is also its band gap, to within 0.02 eV.", "The transition across r²SCAN+rVV10's least direct gap, at the zone-boundary point k = (0, 0, 0.5), is weak: its Kane energy 2|p|²/m is 0.01 eV, as a mean over polarisations. That is summed over the 2 transitions within about 0.03 eV of the lowest. The first transition at that point whose mean Kane energy is 1 eV or more lies 0.98 eV higher.", "Some polarisation reaches 1 per μm at 4.74 eV, and at 5.07 eV all of them do, a spread of 0.34 eV. The first polarisation lies at 23° from a and the last at 38° from b, 76° apart. In between, the strongest absorption falls back to 1.6 per μm, at 4.82 eV.", "Up to 12 eV, the mean ε₂, smoothed by 0.1 eV, has 6 peaks, of which the lowest in energy and the most prominent are 0.32 at 5.1 eV, 2.8 at 5.8 eV, 2.3 at 7.6 eV and 3.0 at 8.6 eV.", "The remaining notes are on the crystal's structure and ground state.", "Its volume ends 9% smaller than in the measured structure from which it began. The calculation leaves out thermal and zero-point expansion."]}, "run_times": {"this_property": ["HSE06 single point with band energies (52 atoms, 18 k-points, bands at 6 k-points): 18 s on 16 vCPUs (AMD EPYC).", "r²SCAN+rVV10 single point with independent-particle optics (52 atoms, 36 k-points, 18-point k-mesh for the optics, 196 bands, k·p interpolation between the k-points): 33 s on 16 vCPUs (AMD EPYC).", "r²SCAN+rVV10 single point with independent-particle optics (52 atoms, 36 k-points, 1 k-point for the optics, 71 empty bands): 24 s on 16 vCPUs (AMD EPYC).", "Together these used 20 vCPU-minutes."]}}